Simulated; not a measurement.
{"subject": "Diffusion of one Mg adatom on monolayer WSe₂", "series": ["Adatoms on monolayer WSe₂, in which the adatom changes", "Mg adatoms on free-standing monolayers, in which the monolayer changes"], "substrate": "The cell has W₁₆Se₃₂ and one adatom, in 13.20 × 13.20 Å at 60°, and is 18.8 Å high. The sheet is free-standing, with no atom held, and its unstrained r²SCAN+rVV10 lattice constant is 3.299 Å. The clean slab was relaxed in each semilocal method, also from one random shake, which found nothing lower by over 0.02 eV.", "method": {"r²SCAN+rVV10": "Plane-wave PAW in the DFT code, with a cutoff of 450 eV (the middle of a smooth one), 2 × 2 k-points centred on Γ, Gaussian smearing of 0.01 eV extrapolated to zero, and a dipole correction. Spin is collinear, with a free moment. Each site and saddle is converged to 0.03 eV/Å on DFT's own forces, and each saddle's DFT curvature along its path is negative or nearly zero, unless a doubt says otherwise. Forces had an SCF tolerance of 1e-6 eV an atom, which is looser than the default. Each energy had the default, and the program's search for lower electronic states.", "rev-vdW-DF2": "Converged in the same way at its own lattice constant (+0.2%), with a cutoff of 420 eV. Its points began at r²SCAN+rVV10's, and it had no search of its own for other sites or paths.", "PBEsol": "Converged in the same way at its own lattice constant (-0.9%), with a cutoff of 420 eV. Its points began at r²SCAN+rVV10's, and it had no search of its own for other sites or paths.", "HSE06+D3(BJ)": "Single points on r²SCAN+rVV10's structures, at 420 eV, with the search for lower electronic states. D3 has its published weights, under which its coefficients can jump along a path, so the barriers are HSE06's without it. Only each route's highest saddle was repeated.", "search": "The learned potential PET-MAD-S v1.6.0, corrected to this case's 18 r²SCAN+rVV10 points, proposed the structures. From 6 unlike places it found 2 sites and traced 2 paths between sites. Exchange with the surface's atoms isn't covered. Every energy here is DFT's, but which sites a saddle joins, and the stability of each point in other directions, rest on that corrected potential.", "left_out": "The energies have no zero-point or thermal part, and no spin–orbit coupling. The cell is neutral, and the surface has no defects but those named."}, "known_errors": ["Against 87 measured barriers on flat faces, mostly of metals, r²SCAN+rVV10's median error is 26% (0.08 eV), more often too high than too low, which misses our mark of 20%. Between cases that share an adatom or a substrate and differ by over 0.1 eV, it has the right order in 169 of 186 pairs, with a mean error of 47% of the mean difference. The measurements have errors too, and those of different laboratories sometimes differ severalfold. Only 9 of them aren't on metals (Ge(001), Si(001), TiO2(110), graphene), and there the median error is 31% (0.09 eV), or 26% in PBEsol.", "Against 26 measured adsorption energies of metal atoms, nearly all on metals, r²SCAN+rVV10's median error is 26% (0.53 eV; always guessing the measured median gives 15%), and it binds too strongly in 21. That misses our mark of 10%.", "A harder search from other starts, begun on another potential, was made for 10 random cases of this sort. It changed 1 of 8 barriers by over 0.03 eV (+0.03 eV), and 1 more had a value in only one of the searches. Rearranged structures are only met by chance, and it met one over 0.1 eV below the usual search's lowest in none of those cases. In one its lowest site was 0.4 eV (15%) higher.", "In 5 random cases on sheets, a wider cell changed barriers by a mean of 0.01 eV (2% of their mean size) and at most 0.02 eV, and adsorption energies by a mean of 0.03 eV (1% of their mean size) and at most 0.08 eV. In 1 case the larger cell gave no barrier."], "meanings": "An adsorption energy is from the clean slab and the free atom, and is negative where the atom binds. A barrier for hopping is the highest saddle on the lowest route that was found from the adatom's lowest site to a copy of it, less that site's energy. A structure counts as rearranged, and not as a site, if an atom of the slab has left its place, or if the adatom lies over 2 Å below where it would touch the slab from above (by covalent radii).", "doubts": ["Some of these results are doubtful; see the notes after them."], "energies_eV": {"barrier for hopping, in the easiest direction": {"r²SCAN+rVV10": 0.037, "rev-vdW-DF2": 0.027, "PBEsol": 0.065}, "adsorption energy": {"r²SCAN+rVV10": -0.261, "rev-vdW-DF2": -0.262, "PBEsol": -0.302, "HSE06+D3(BJ)": -0.414}}, "not_found": ["HSE06 has no barrier for hopping in the easiest direction, as it puts the saddle's structure 0.007 eV below the site's."], "agreement_between_methods": ["The barrier for hopping spans 0.038 eV among these 3 methods, or 88% of their mean size.", "The adsorption energy spans 0.153 eV among these 4 methods, or 49% of their mean size.", "They agree on the sign of each energy that more than one of them gives."], "beyond_DFT": "A repeat in the RPA gave no value, as a run crashed, or ran out of time or memory.", "rates_per_second": {"about": "At 25, 100, 250 and 400 °C, for crossing one copy of that saddle from the site that its barrier counts from, by transition-state theory with no tunnelling or recrossing. Every method takes r²SCAN+rVV10's prefactors, which treat the adatom alone, on a held slab, as a quantum harmonic oscillator. The prefactors haven't been checked against measurements, and an error of 0.1 eV in a barrier changes a rate 49-fold at 25 °C and 5.6-fold at 400 °C.", "hopping, in the easiest direction": {"prefactor": "3.9e12, 3.9e12, 3.9e12, 3.8e12 (from vibrations of 2.0, 2.0 and 2.2 THz at the site, and 1.5 and 1.6 THz across the saddle)", "note": "The barrier is under 3 kT from 25 °C in r²SCAN+rVV10, rev-vdW-DF2 and PBEsol. The motion is then no longer by separate hops, and the rate is only a scale.", "r²SCAN+rVV10": "9.2e11, 1.2e12, 1.7e12, 2.0e12", "rev-vdW-DF2": "1.4e12, 1.7e12, 2.1e12, 2.4e12", "PBEsol": "3.1e11, 5.1e11, 9.1e11, 1.3e12", "fastest_over_slowest": "4.4, 3.3, 2.3, 1.9"}}, "routes_in_r²SCAN+rVV10": {"barrier for hopping, in the easiest direction": "Routes of this height span the whole plane. On the corrected potential one of them has 2 moves, of 1.9 and 1.9 Å, and advances by (-3.3, 0.0) Å."}, "sites_and_saddles_in_r²SCAN+rVV10": {"lowest site": {"place": "the site above W", "nearest_neighbours_A": "3 Se at 3.10, 1 W at 4.09", "height_over_the_clean_slab's_outermost_atom_A": 2.45, "most_displaced_atom_of_the_slab": "W, by 0.03 Å", "adatom's_Bader_charge_e": 0.47, "adatom's_Hirshfeld_moment_muB": 0.0, "highest_filled_and_lowest_empty_level_at_the_sampled_k_points_from_the_vacuum_eV": {"r²SCAN+rVV10": [-4.45, -3.4], "HSE06+D3(BJ)": [-4.57, -3.18]}, "atoms_around_the_adatom_A": "Mg 0.00 0.00 0.00; Se 1.66 0.96 -2.43; Se -1.67 0.96 -2.43; Se 0.00 -1.92 -2.43; W 0.00 0.00 -4.09; Se 0.00 3.82 -2.45; Se 3.31 -1.92 -2.45; Se -3.31 -1.92 -2.45"}, "saddle of the hop": {"energy_over_the_lowest_site_eV": 0.037, "place": "0.6 Å from a hexagon's centre", "nearest_neighbours_A": "1 Se at 3.28, 1 Se at 3.29, 1 Se at 3.74", "height_over_the_clean_slab's_outermost_atom_A": 2.81, "most_displaced_atom_of_the_slab": "W, by 0.02 Å", "adatom's_Bader_charge_e": 0.29, "adatom's_Hirshfeld_moment_muB": 0.0, "highest_filled_and_lowest_empty_level_at_the_sampled_k_points_from_the_vacuum_eV": {"r²SCAN+rVV10": [-4.59, -3.38], "HSE06+D3(BJ)": [-4.73, -3.18]}, "adatom's_rough_share_of_the_motion_along_the_path": 0.98, "atoms_around_the_adatom_A": "Mg 0.00 0.00 0.00; Se 1.66 -0.38 -2.80; Se -1.67 -0.38 -2.80; Se -0.01 2.49 -2.80; Se 0.00 -3.24 -2.80; W -0.01 -1.33 -4.46"}, "other site 1": {"energy_over_the_lowest_site_eV": 0.031, "place": "a hexagon's centre", "nearest_neighbours_A": "2 Se at 3.28, 1 Se at 3.29", "height_over_the_clean_slab's_outermost_atom_A": 2.67, "most_displaced_atom_of_the_slab": "W, by 0.02 Å", "adatom's_Bader_charge_e": 0.34, "adatom's_Hirshfeld_moment_muB": 0.0, "highest_filled_and_lowest_empty_level_at_the_sampled_k_points_from_the_vacuum_eV": {"r²SCAN+rVV10": [-4.55, -3.37]}, "atoms_around_the_adatom_A": "Mg 0.00 0.00 0.00; Se -1.66 -0.95 -2.66; Se 1.66 -0.95 -2.66; Se 0.00 1.93 -2.66; Se 0.00 -3.81 -2.67; Se -3.30 1.92 -2.67; Se 3.31 1.92 -2.67"}}, "clean_surface": {"band_edges_on_a_Γ_centred_3x3_mesh_from_the_vacuum_eV": {"r²SCAN+rVV10": [-5.35, -3.64], "HSE06+D3(BJ)": [-5.48, -3.44]}, "the_same_at_the_k_points_of_the_adatom's_runs,_which_can_miss_the_edges": {"r²SCAN+rVV10": [-5.51, -3.41], "HSE06+D3(BJ)": [-5.66, -3.18]}}, "free_atom": {"moment_muB": {"r²SCAN+rVV10": 0.0, "rev-vdW-DF2": 0.0, "PBEsol": 0.0, "HSE06+D3(BJ)": 0.0}}, "notes_on_the_results": {"doubts": ["For the lowest site, the program warned in HSE06+D3(BJ) that D3's coefficients switch near this geometry, which affects the adsorption energy."]}, "run_times": ["r²SCAN+rVV10 scan of a sheet's lattice constant in the DFT code (3 atoms): 15 s on 8 vCPUs (AMD EPYC).", "r²SCAN+rVV10 relaxation of a clean slab (48 atoms): 190 s on 16 vCPUs (AMD EPYC).", "search for sites and paths on the learned potential PET-MAD-S v1.6.0 (49 atoms): 45 s on 8 vCPUs (AMD EPYC).", "r²SCAN+rVV10 single points that steer the search in the DFT code, 6 runs (49 atoms): 57 to 265 s each on 16 vCPUs (AMD EPYC, Intel Xeon, Intel Xeon 6975P-C).", "search for sites and paths on the learned potential PET-MAD-S v1.6.0, corrected to the DFT points so far, 3 runs (49 atoms): 78 to 157 s each on 8 vCPUs (AMD EPYC, Intel Xeon).", "r²SCAN+rVV10 points that settle a minimum, and its search for lower states, in the DFT code, 2 runs (49 atoms): 274 to 860 s each on 16 vCPUs (Intel Xeon).", "r²SCAN+rVV10 points that settle a saddle, and its search for lower states, in the DFT code (49 atoms): 504 s on 16 vCPUs (Intel Xeon).", "r²SCAN+rVV10 single point of a clean slab, with the search for lower states, in the DFT code (48 atoms): 168 s on 16 vCPUs (AMD EPYC).", "r²SCAN+rVV10 states of a free atom in the DFT code (1 atoms): 36 s on 8 vCPUs (AMD EPYC).", "r²SCAN+rVV10 single point of a clean slab, for its band edges, in the DFT code (48 atoms): 8 s on one H200.", "r²SCAN+rVV10 single points for the adatom's vibrations in the DFT code, 2 runs (49 atoms): 152 to 181 s each on 16 vCPUs (AMD EPYC 9755).", "rev-vdW-DF2 scan of a sheet's lattice constant in the DFT code (3 atoms): 22 s on 8 vCPUs (AMD EPYC).", "rev-vdW-DF2 relaxation of a clean slab, 2 runs (48 atoms): 28 to 226 s each on 16 vCPUs (Intel Xeon).", "rev-vdW-DF2 single point of a clean slab, with the search for lower states, in the DFT code (48 atoms): 161 s on 16 vCPUs (Intel Xeon).", "rev-vdW-DF2 states of a free atom in the DFT code (1 atoms): 15 s on 8 vCPUs (AMD EPYC).", "rev-vdW-DF2 points that settle a minimum, and its search for lower states, in the DFT code, 2 runs (49 atoms): 131 to 171 s each on 16 vCPUs (Intel Xeon).", "rev-vdW-DF2 points that settle a saddle, and its search for lower states, in the DFT code (49 atoms): 271 s on 16 vCPUs (AMD EPYC).", "PBEsol scan of a sheet's lattice constant in the DFT code (3 atoms): 18 s on 8 vCPUs (AMD EPYC).", "PBEsol relaxation of a clean slab, 2 runs (48 atoms): 20 to 72 s each on 16 vCPUs (AMD EPYC, Intel Xeon).", "PBEsol single point of a clean slab, with the search for lower states, in the DFT code (48 atoms): 121 s on 16 vCPUs (Intel Xeon).", "PBEsol states of a free atom in the DFT code (1 atoms): 6 s on 8 vCPUs (AMD EPYC).", "PBEsol points that settle a minimum, and its search for lower states, in the DFT code, 2 runs (49 atoms): 86 to 340 s each on 16 vCPUs (Intel Xeon).", "PBEsol points that settle a saddle, and its search for lower states, in the DFT code (49 atoms): 163 s on 16 vCPUs (AMD EPYC).", "HSE06+D3(BJ) single point of a clean slab, with the search for lower states, in the DFT code (48 atoms): 1,375 s on 32 vCPUs (AMD EPYC 9755).", "HSE06+D3(BJ) states of a free atom in the DFT code (1 atoms): 37 s on 8 vCPUs (AMD EPYC 9755).", "HSE06+D3(BJ) single point of a clean slab, for its band edges, in the DFT code (48 atoms): 103 s on 32 vCPUs (AMD EPYC 9755).", "HSE06+D3(BJ) single points, with the search for lower states, in the DFT code (49 atoms): 58 s on one H100.", "RPA single points on PBEsol's orbitals in the DFT code, with no result as it passed its time limit: 7,204 s on one H100.", "RPA single points on PBEsol's orbitals in the DFT code, with no result as it ran out of memory: 85 s on 4 vCPUs (AMD EPYC)."]}